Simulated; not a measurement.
{"formula": "NiTiO3", "space_group": "R-3", "property": "the optical frequencies, with the atoms that move in each", "method": {"name": "lattice dynamics at Γ, starting from the crystal as relaxed in AM05", "program": "VASP 6.6.1", "run_in": "AM05", "as_run": ["VASP calculated the vibrations at Γ from displacements in AM05, for the relaxed crystal, in its magnetic order."], "in_general": "The harmonic frequencies at the zone centre of the primitive cell are calculated in the ground state's own method and magnetic order, for a metal or an insulator. They leave out the longitudinal shift, anharmonicity and the rest of the zone, so they can't show that a crystal is stable. Against 15 or more crystals' measurements, r²SCAN's and HSE06's highest frequency was typically 2 or 3% off, more if soft. Our DFT code gives the force constants, or VASP the forces on displaced atoms, from which our own scripts take them. The scripts impose the crystal's symmetry and the acoustic sum rule, and find the modes."}, "notes": ["VASP calculated the vibrations at Γ from displacements in AM05, for the relaxed crystal, in its magnetic order."], "structure": {"cell": {"a": 5, "c": 13.565}, "sites": [["Ni", "6c", 0, 0, 0.1522], ["Ti", "6c", 0, 0, 0.3556], ["O", "18f", 0.0103, 0.697, 0.2521]], "relaxed_in": "AM05", "starting_structure": "a measured one from the Crystallography Open Database"}, "values": {"lowest_optical_vibration_at_Γ_in_cm⁻¹": 196, "highest_vibration_at_Γ_without_the_longitudinal_shift_in_cm⁻¹": 647}, "notes_on_the_results": {"notes": ["Optical vibrations at Γ in cm⁻¹, each with the element that has the largest share of its kinetic energy: 196 (75% Ni), 220 (74% Ti), 226 (×2, 51% Ti), 230 (×2, 85% Ni), 266 (53% Ni), 282 (×2, 93% O), 303 (×2, 77% O), 334 (×2, 54% Ti), 340 (53% O), 382 (99% O), 408 (×2, 94% O), 434 (×2, 77% O), 456 (96% O), 460 (73% O), 517 (×2, 88% O), 576 (×2, 88% O), 627 (98% O), 647 (99% O). In a polar crystal these are the transverse frequencies.", "Each element's frequency in cm⁻¹, if one of its atoms moved in every primitive cell, all in step, with the other atoms held, as a root mean square over sites and directions: Ni 226, Ti 313 and O 437. The root mean square of all the frequencies at Γ, with the three acoustic ones as zero, is 380 cm⁻¹."]}, "run_times": {"this_calculation": ["VASP, AM05 forces in one displaced cell for Γ phonons, 10 runs (20 atoms, 196 k-points, spin-polarised): 15 to 43 min each on 16 vCPUs, summing to 3.4 h."]}}